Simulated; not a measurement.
{"formula": "Ca2SnS", "space_group": "R-3m", "property": "orbital make-up of the electronic states", "method": {"name": "r²SCAN+rVV10, with Löwdin's projections of the states", "program": "our DFT code", "known_error": "In our tests on 61 crystals, our DFT code and VASP agreed within 0.05 eV on a centre and 1 point on a share nine times in ten, but another choice of orbitals often changes a share by 10 to 60% of itself, and typically moves a centre by 0.1 eV, or by 0.3 for an early metal's d and 0.7 for a metal's p."}, "notes": ["Our DFT code projects the states on free atoms' orbitals, made orthogonal by Löwdin's method, and our own script averages over energy, so counts and shares are approximate.", "A shell's centre is the mean energy of the middle 80% of its filled states, over all its element's atoms, and its marks are the means around their 10% and 90% points. Its count includes its share of the bonds, so a formally empty shell has one too.", "Energies are from the Fermi level, and states are counted down to −17 eV. A shell may have gaps between its marks, so its centre is a mean and needn't be a level. Weight in a distant band can pull a mark far out, and the centre too.", "Densities of states are of both spins, and are converged to about 5%, except beside narrow peaks and in dips. Those at the Fermi level are averaged over about 0.1 eV, so beside a steep edge they take in its tail.", "The rest of the states lies in shells that aren't named, such as most elements' outer s, or in no orbital, as between the atoms. Most metals' empty p shells aren't projected on, so their neighbours' counts and shares take in part of that weight.", "The empty d shell of Ca is projected on for the shares, and not for the counts.", "The d shell of Ca is wide enough to take in part of the neighbours' states, so its weight at the Fermi level can be too high.", "These states are calculated without spin–orbit coupling, which would split Sn 5p."], "values": {"filled_shells": {"Sn 5s": {"electrons_per_atom": 1.8, "centre_eV": -6.82, "lower_mark_eV": -8.0, "upper_mark_eV": -4.7}, "Sn 5p": {"electrons_per_atom": 3.4, "centre_eV": -1.46, "lower_mark_eV": -3.2, "upper_mark_eV": -0.6}, "S 3p": {"electrons_per_atom": 5.4, "centre_eV": -3.93, "lower_mark_eV": -4.8, "upper_mark_eV": -3.1}}, "states_at_the_fermi_level_per_eV_per_atom": 0.17, "mean_states_per_eV_per_atom_in_ranges_from_the_fermi_level": {"−1.5 to 0 eV": 0.41, "−0.3 to 0 eV": 0.17, "0 to 0.3 eV": 0.18, "0 to 1.5 eV": 0.28}, "shares_at_the_fermi_level_percent": {"Sn 5p": 64, "Ca 3d": 28, "Sn 5s": 3, "the rest": 4}, "states_at_the_fermi_level_per_eV_per_atom_of_its_element": {"Ca 3d": 0.096, "Sn 5s": 0.022, "Sn 5p": 0.43, "S 3p": 0.003}}, "structure": {"cell": {"a": 3.904, "c": 24.32}, "sites": [["Ca", "6c", 0, 0, 0.235], ["Sn", "3a", 0, 0, 0], ["S", "3b", 0, 0, 0.5]], "relaxed_in": "r²SCAN+rVV10", "starting_structure": "a calculated one from the Alexandria database"}, "ground_state": {"method": "r²SCAN+rVV10", "program": "our DFT code", "energy_above_hull_meV_per_atom": 127, "magnetic_order": "none"}, "notes_on_the_results": {"notes": ["Within 1.5 eV of the Fermi level the density of states, per eV and atom and averaged over about 0.1 eV, is highest (0.97) at −1.05 eV. It stays above half of that from −1.23 to −0.83 eV. Within 1.5 eV of the Fermi level it is lowest (0.17) at −0.35 eV."]}, "run_times": {"this_property": ["Our DFT code, r²SCAN+rVV10 single point with density of states, 2 runs (4 atoms, 11×11×11 k-mesh, 20×20×20 k-mesh for the density of states): 15 s each on 16 vCPUs (AMD EPYC).", "Of these, the runs added for the analysis of the shells (methods run: r²SCAN+rVV10) used 4.0 vCPU-minutes.", "Of these, the runs added for the analysis of the Fermi level (methods run: r²SCAN+rVV10) used 4.0 vCPU-minutes.", "A calculation may also rest on runs that weren't added for it."]}}